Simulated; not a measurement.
{"formula": "Cu5(SeO3)4Cl2", "space_group": "P2_1/c", "property": "altermagnetism and spin splitting", "method": {"name": "r²SCAN+U (U = 3 eV on Cu)", "program": "dft", "known_error": "Its classing of a given order agreed with a second analysis for all 137 antiferromagnets in our tests, and r²SCAN overstated the largest splitting by 40% in the one metal that we set against photoemission (Yang et al., arXiv:2405.12575)."}, "notes": ["In the calculated order, spins are parallel out to 3.16 Å, and opposed in all of the Cu2–Cu3 pairs at 3.26 Å and in none of the Cu3–Cu3 pairs at 3.29 Å. An element's sites are numbered as they come in the structure. The real crystal's pattern can be another.", "The remaining notes are on the crystal's structure and ground state.", "In our tests on ten oxides and oxychlorides of divalent Cu, the gap in r²SCAN with a U missed measured ones by 0.4 eV on average, and was from 1.0 too narrow to 0.4 too wide.", "r²SCAN+U can choose the wrong magnetic order, or give one to a crystal that really has none."], "structure": {"cell": {"a": 10.939, "b": 8.323, "c": 7.563, "beta": 90.82}, "sites": [["Cu", "2a", 0, 0, 0], ["Cu", "4e", 0.1324, 0.1283, 0.6587], ["Cu", "4e", 0.3584, 0.5034, 0.9234], ["Se", "4e", 0.1214, 0.6867, 0.8347], ["Se", "4e", 0.3197, 0.0962, 0.0054], ["Cl", "4e", 0.4632, 0.6188, 0.1578], ["O", "4e", 0.002, 0.7335, 0.4593], ["O", "4e", 0.0223, 0.5358, 0.7607], ["O", "4e", 0.1974, 0.0339, 0.8817], ["O", "4e", 0.2, 0.5933, 0.9998], ["O", "4e", 0.2809, 0.2114, 0.5652], ["O", "4e", 0.2851, 0.511, 0.689]], "relaxed_in": "r²SCAN+U (U = 3 eV on Cu)", "starting_structure": "a measured one from the Crystallography Open Database"}, "values": {"is_altermagnet": true, "largest_spin_moment_within_a_sphere_μB": 0.73, "wave_type": "d", "mean_splitting_in_the_top_1_eV_of_filled_states_eV": 0.017, "mean_splitting_in_the_bottom_1_eV_of_empty_states_eV": 0.004, "largest_splitting_in_those_filled_states_eV": 0.088, "is_clearly_below_other_sorts_of_order": true, "best_other_order_less_best_altermagnet_meV_per_magnetic_atom": 2.2}, "ground_state": {"method": "r²SCAN+U", "program": "dft", "energy_above_hull_meV_per_atom": 0, "magnetic_order": "antiferromagnetic"}, "notes_on_the_results": {"notes": ["It is an altermagnet, of d-wave type. No translation or inversion takes one spin's atoms to the other's, but a twofold screw rotation does. So the two spins' bands are split, with a sign that changes across two surfaces through Γ. Of the orders that were searched, the best that isn't an altermagnet lies 2.2 meV per Cu higher. That compares the best order of each sort on the structure and k-points of the search's rougher runs, and so leaves out what each gains by relaxing. An order that alternates from cell to cell is no altermagnet. For each of the 7 distinct ways to double the cell, the one that is most like this order was also run, with no atom moved from this order's own relaxed structure. The lowest of those, which alternates across the (100) planes, lies 2.4 meV per Cu higher. The energy that is given for the best other order counts the lowest of the doubled cells too.", "The splittings leave out spin–orbit coupling, and are between each band and the same band of the other spin at its k-point. A mean splitting is over a mesh of 251 k-points that is skewed to keep off the planes where symmetry allows no splitting. The largest splitting found in the top 1 eV of the filled states is 0.088 eV, between −0.18 and −0.09 eV from the valence top, at a point near k = (0.1, 0.16, 0.22). Bands are paired in order of energy, which understates a splitting where they cross. Here k is in the reciprocal axes of the conventional cell."]}, "run_times": {"this_property": ["r²SCAN+U single point with band energies (46 atoms, 60 k-points, bands at 125 k-points, spin-polarised): 4.0 min on 16 vCPUs (Intel Xeon).", "r²SCAN+U single point, 8 runs (spin-polarised): from 53 s (46 atoms, 32 k-points) to 6.2 min (92 atoms, 16 k-points) on 16 vCPUs, summing to 28 min.", "Together these used 8.5 vCPU-hours."]}}